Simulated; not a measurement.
{"material": "amorphous Ta₅₁Hf₄₉ oxide", "family": "optical oxide films and glasses", "design": {"base": "Ta", "second": "Hf", "second_percent": 49, "third": null, "third_percent": 0, "fourth": null, "fourth_percent": 0}, "nominal_atomic_percent": {"Hf": 15.05, "O": 69.28, "Ta": 15.67}, "method": "One cell of this glass, which learned potentials quenched from the melt and DFT then relaxed. One cell's values scatter about the glass's. Springs kept the hot anions from pairing. So fast a quench leaves more disorder than a real glass has, and the composition may really crystallise or unmix. VASP then calculated the cells in r²SCAN+rVV10 at one k-point, without spin. A cell counts as relaxed if no force is over 0.15 eV/Å. A learned potential proposes how the ions follow a strain or a field, and directions in which it slides are pinned. That can leave one cell's modulus a fifth too high. The moduli are Voigt's averages, an upper bound. Neighbours are counted within 1.32 times the cation's usual distance to its three nearest anions, and their means are over the cations. The mean bond length averages each kind of bond's median. The formation energy is from the elements' crystals and molecules, whose runs had their own cutoff and k-meshes, with no correction. The electrons' responses are plain r²SCAN's. The spectrum is of independent electrons on a finer mesh, with the empty bands raised by HSE06's shift. Tauc's line is fitted where α is 30,000 to 200,000 per cm, and no gap is given where it ends well below the cells' lowest transitions. The index is at 633 nm, from ε∞ in a finite field, with that spectrum's dispersion.", "check_against_measurements": {"summary": "Against measurements on dense films and bulk glasses of oxides and oxynitrides, this method's mean error, and its root-mean-square error in a change, were: density 1% low and 5% (45 cases); Young's modulus 18% low and 21% (29 cases); index 1% high and 3% (34 cases); dielectric constant κ 3% low and 37% (76 cases); Tauc gap 13% low and 23% (31 cases, and 1 with no value). Over amorphous materials of all sorts, they were 1% high and 2% for 50 bond lengths, and 1% high and 13% for 53 coordination numbers. No formation energy or thermal conductivity was compared.", "properties": {"density": {"bar": "met", "least_change_taken_as_resolved": "12%"}, "Young's modulus": {"bar": "missed, with an error in a change of 21% (23% among films), against a bar of 11% and 64% for predicting no change", "least_change_taken_as_resolved": "26%"}, "refractive index": {"bar": "missed, with an error in a change of 4.1% among films, against a bar of 3.5% and 19% for predicting no change", "least_change_taken_as_resolved": "7%"}, "dielectric constant κ": {"bar": "missed, with an error in a change of 37% (45% among films), against a bar of 15% and 90% for predicting no change", "least_change_taken_as_resolved": "57%"}, "Tauc gap": {"bar": "missed, with an error in a change of 23%, against a bar of 9% and 39% for predicting no change", "least_change_taken_as_resolved": "26%"}, "mean bond length": {"bar": "missed, with an error in a change of 2.7% among films, against a bar of 2% and 22% for predicting no change", "least_change_taken_as_resolved": "4%"}, "mean coordination number": {"bar": "missed, with an error in a change of 13% (15% among films), against a bar of 10% and 69% for predicting no change", "least_change_taken_as_resolved": "17%"}}}, "atoms_in_the_cell": {"Hf": 15, "O": 70, "Ta": 16}, "density_g_per_cm3": 8.478, "youngs_modulus_gpa": 121.772, "mean_coordination": 5.968, "mean_bond_length_angstrom": 2.043, "formation_energy_ev_per_atom": -3.34, "bulk_modulus_gpa": 97.851, "shear_modulus_gpa": 47.104, "failures": [], "structure_from_the_learned_potential": {"cubic_cell_side_angstrom": 10.99, "positions_angstrom": {"Hf": [[8.761, 1.422, 5.067], [5.514, 0.517, 4.413], [9.595, 5.271, 1.177], [1.162, 9.764, 9.327], [5.321, 1.181, 10.71], [5.56, 6.158, 1.744], [7.37, 6.642, 10.221], [1.782, 7.484, 1.106], [10.239, 9.651, 2.873], [8.054, 5.088, 4.23], [1.95, 10.921, 1.338], [3.539, 3.295, 2.242], [9.018, 9.483, 8.656], [3.686, 8.293, 3.852], [0.832, 5.572, 3.647]], "O": [[9.626, 3.603, 8.478], [6.847, 5.215, 5.907], [7.189, 1.491, 0.661], [7.659, 10.063, 7.184], [6.632, 4.607, 2.763], [4.517, 9.654, 6.829], [0.785, 5.032, 8.407], [5.135, 2.747, 1.052], [5.814, 0.446, 8.583], [1.76, 1.138, 5.452], [0.315, 6.212, 1.764], [1.708, 3.715, 3.575], [3.239, 4.48, 9.399], [6.493, 9.694, 4.629], [6.775, 1.216, 5.827], [9.509, 1.629, 10.079], [1.124, 2.524, 9.047], [2.178, 7.1, 3.17], [0.862, 0.125, 10.678], [9.866, 1.684, 6.662], [3.23, 9.297, 1.946], [4.635, 6.369, 8.166], [9.061, 10.404, 4.603], [7.415, 2.915, 7.463], [0.58, 9.079, 1.471], [0.839, 10.872, 3.24], [4.158, 6.875, 5.304], [1.963, 9.093, 5.541], [10.326, 2.057, 3.977], [4.97, 3.898, 7.168], [7.35, 8.263, 9.002], [10.748, 3.863, 0.142], [9.425, 0.421, 1.736], [6.464, 7.918, 6.634], [6.075, 7.816, 0.344], [2.806, 1.383, 2.689], [8.25, 10.253, 10.396], [7.84, 2.952, 4.031], [8.709, 3.339, 1.547], [7.025, 5.357, 8.599], [0.744, 6.227, 5.535], [5.176, 2.363, 3.51], [4.803, 9.164, 9.485], [0.998, 7.852, 7.831], [8.062, 7.221, 4.563], [5.373, 2.713, 9.299], [5.739, 5.299, 10.736], [7.057, 0.727, 3.009], [4.34, 1.212, 6.184], [9.455, 6.269, 7.742], [2.241, 10.671, 7.885], [10.672, 8.215, 4.164], [9.829, 5.157, 3.289], [9.701, 8.668, 6.651], [9.419, 6.191, 10.299], [4.093, 5.102, 2.576], [10.488, 8.507, 9.649], [5.288, 7.713, 2.949], [8.436, 9.082, 2.074], [10.495, 10.861, 8.398], [1.217, 6.22, 10.474], [3.87, 10.297, 4.388], [3.589, 0.371, 0.126], [0.639, 1.837, 1.644], [3.789, 7.055, 0.745], [2.464, 8.838, 10.552], [9.223, 4.372, 5.732], [2.405, 3.683, 0.66], [5.772, 10.331, 0.859], [7.794, 6.163, 1.218]], "Ta": [[10.922, 6.587, 8.929], [2.934, 10.767, 6.179], [0.421, 8.015, 5.921], [7.697, 10.511, 1.146], [5.753, 2.123, 7.346], [6.779, 2.626, 2.369], [1.147, 1.756, 3.756], [5.907, 9.507, 8.012], [1.47, 4.183, 10.09], [5.017, 4.656, 9.087], [9.964, 2.061, 0.845], [8.48, 4.599, 7.409], [7.954, 8.879, 5.396], [10.468, 1.858, 8.447], [4.438, 8.855, 0.334], [5.441, 6.35, 6.489]]}}, "structure_relaxed_by_dft": {"cubic_cell_side_angstrom": 10.944, "positions_angstrom": {"Hf": [[8.689, 1.365, 4.975], [5.463, 0.54, 4.375], [9.582, 5.222, 1.181], [1.141, 9.729, 9.302], [5.286, 1.171, 10.635], [5.556, 6.161, 1.764], [7.367, 6.628, 10.206], [1.796, 7.445, 1.119], [10.198, 9.561, 2.87], [8.041, 5.039, 4.21], [1.922, 10.88, 1.349], [3.523, 3.273, 2.237], [8.964, 9.463, 8.603], [3.668, 8.276, 3.885], [0.829, 5.58, 3.671]], "O": [[9.616, 3.573, 8.412], [6.917, 5.242, 5.914], [7.148, 1.474, 0.63], [7.591, 10.03, 7.14], [6.609, 4.585, 2.732], [4.464, 9.602, 6.785], [0.789, 5.01, 8.346], [5.12, 2.735, 1.023], [5.798, 0.473, 8.503], [1.696, 1.164, 5.473], [0.343, 6.167, 1.763], [1.692, 3.712, 3.559], [3.227, 4.573, 9.359], [6.431, 9.664, 4.581], [6.719, 1.226, 5.797], [9.468, 1.59, 9.975], [1.167, 2.502, 8.953], [2.192, 7.07, 3.173], [0.8, 0.146, 10.654], [9.767, 1.62, 6.6], [3.2, 9.25, 1.974], [4.688, 6.457, 8.219], [9.025, 10.298, 4.56], [7.364, 2.927, 7.437], [0.582, 9.037, 1.447], [0.814, 10.814, 3.247], [4.11, 6.807, 5.312], [1.923, 9.08, 5.542], [10.239, 2.032, 3.908], [4.978, 4.058, 7.116], [7.324, 8.204, 8.937], [10.724, 3.82, 0.129], [9.391, 0.381, 1.7], [6.413, 7.838, 6.588], [6.088, 7.824, 0.364], [2.796, 1.366, 2.726], [8.147, 10.194, 10.341], [7.776, 2.946, 4.025], [8.691, 3.277, 1.518], [7.024, 5.324, 8.613], [0.767, 6.174, 5.578], [5.152, 2.358, 3.469], [4.825, 9.235, 9.494], [1.002, 7.856, 7.824], [8.026, 7.18, 4.489], [5.263, 2.726, 9.226], [5.738, 5.308, 10.745], [7.085, 0.74, 3.017], [4.289, 1.257, 6.16], [9.433, 6.264, 7.692], [2.243, 10.652, 7.894], [10.682, 8.083, 4.114], [9.806, 5.113, 3.273], [9.619, 8.621, 6.598], [9.405, 6.143, 10.261], [4.08, 5.082, 2.56], [10.408, 8.477, 9.612], [5.259, 7.722, 2.953], [8.407, 8.993, 2.051], [10.478, 10.785, 8.326], [1.231, 6.184, 10.432], [3.818, 10.288, 4.377], [3.556, 0.377, 0.14], [0.667, 1.813, 1.641], [3.797, 7.028, 0.741], [2.464, 8.825, 10.532], [9.241, 4.331, 5.696], [2.431, 3.589, 0.606], [5.708, 10.327, 0.954], [7.799, 6.142, 1.241]], "Ta": [[10.887, 6.565, 8.911], [2.891, 10.744, 6.165], [0.398, 7.968, 5.919], [7.653, 10.442, 1.167], [5.712, 2.131, 7.305], [6.766, 2.627, 2.316], [1.124, 1.76, 3.754], [5.876, 9.42, 7.952], [1.479, 4.147, 10.015], [5.018, 4.686, 9.097], [9.961, 2.003, 0.792], [8.466, 4.598, 7.357], [7.863, 8.804, 5.369], [10.445, 1.836, 8.354], [4.421, 8.849, 0.371], [5.365, 6.204, 6.496]]}}, "run_times": ["melt and quench on the learned potential PET-MAD-S 1.6 (with VASP's single points, to correct its pressure), 4 runs (101 atoms): 5,577 to 7,570 s each on 4 vCPUs (AMD EPYC, Intel Xeon).", "r²SCAN+rVV10 relaxation in VASP, 6 runs (101 to 104 atoms): 450 to 1,852 s each on 16 vCPUs (AMD EPYC, Intel Xeon).", "r²SCAN response to a field in VASP, 4 runs (101 to 104 atoms): 1,215 to 2,492 s each on 16 vCPUs (AMD EPYC, Intel Xeon).", "r²SCAN+rVV10 force constants in VASP, 4 runs (101 to 104 atoms): 566 to 776 s each on 16 vCPUs (AMD EPYC).", "r²SCAN+rVV10 elastic constants in VASP, 6 runs (101 to 104 atoms): 996 to 1,447 s each on 16 vCPUs (AMD EPYC, Intel Xeon).", "HSE06 levels in VASP, 4 runs (101 to 104 atoms): 180 to 240 s each on 16 vCPUs (Intel Xeon).", "r²SCAN optical spectrum in VASP, 4 runs (101 to 104 atoms): 741 to 923 s each on 16 vCPUs (AMD EPYC, Intel Xeon).", "melt and quench on the learned potential PET-MAD-S 1.6, 2 runs (104 atoms): 3,476 to 3,808 s each on 4 vCPUs (Intel Xeon)."]}